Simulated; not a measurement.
{"formula": "HfN", "space_group": "Fm-3m", "property": "the elastic constants, and the bulk, shear and Young's moduli", "method": {"name": "small strains, starting from the crystal as relaxed in r²SCAN", "program": "VASP 6.6.1", "run_in": "r²SCAN", "as_run": ["VASP strained the relaxed crystal, in r²SCAN."], "in_general": "The cell is strained slightly along each independent direction, its atoms are relaxed, and the elastic constants are read from the stresses, in the ground state's own method and magnetic order. The moduli are Hill's means for a dense polycrystal at 0 K. They say how a perfect crystal gives at first, and nothing of when it yields or breaks. Our DFT code, VASP or ABINIT gives the forces and stresses, and our own scripts fit the constants to them. Outside our DFT code they also relax the atoms, and they correct VASP's stress for its cutoff."}, "notes": ["VASP strained the relaxed crystal, in r²SCAN."], "structure": {"cell": {"a": 4.523}, "sites": [["Hf", "4a", 0, 0, 0], ["N", "4b", 0.5, 0.5, 0.5]], "relaxed_in": "r²SCAN", "starting_structure": "a measured one from the Crystallography Open Database"}, "values": {"bulk_modulus_in_GPa": 292, "shear_modulus_in_GPa": 167, "Young's_modulus_in_GPa": 422}, "notes_on_the_results": {"notes": ["Elastic constants in GPa (atoms relaxed under strains of about 2%): C₁₁ = 627, C₁₂ = 124, C₄₄ = 127.", "A polycrystal, by Hill's mean: bulk modulus 292 GPa, shear modulus 167 GPa, Young's modulus 422 GPa, Poisson's ratio 0.26."]}, "run_times": {"this_calculation": ["The learned potential PET-OMat, finite-difference Hessian to precondition DFT's relaxation, 2 runs (2 atoms): 1 s each on 4 vCPUs (AMD EPYC).", "VASP, r²SCAN relaxation in a fixed cell for the elastic constants, 2 runs (2 atoms, 26×26×26 k-mesh, 1 step): 93 s to 2.4 min each on 16 vCPUs.", "Together these used 64 vCPU-minutes."]}}